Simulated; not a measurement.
{"formula": "RaCa6O(PO4)4", "space_group": "R-3m", "property": "spin–orbit splittings at the band edges", "method": {"name": "r²SCAN with spin–orbit coupling", "program": "dft", "known_error": "In our tests on 11 semiconductors with no atom heavier than tellurium, r²SCAN's split-off energies were typically 5% under the measured ones (in Carrier and Wei, arXiv:cond-mat/0403409), while its gaps are usually too narrow, and its spin splittings have had only one test against measurement (Sakano et al., arXiv:1205.3005)."}, "notes": ["The bands, and so the gap, were made self-consistent with spin–orbit coupling, with no atom moved.", "The crystal has an inversion, which with time reversal keeps every level twofold, so no band's spins are split.", "Coordinates of k are in the reciprocal axes of the conventional cell.", "The remaining notes are on the crystal's structure and ground state.", "Nearly all the compounds of Ra from which the hull is built are copies of like elements' compounds, so a missing competing phase is likelier than usual.", "The gap in r²SCAN is typically 20 to 30% too narrow, by our tests."], "structure": {"cell": {"a": 7.122, "c": 25.106}, "sites": [["Ra", "3a", 0, 0, 0], ["Ca", "18h", 0.1552, 0.8448, 0.4364], ["P", "6c", 0, 0, 0.1341], ["P", "6c", 0, 0, 0.3166], ["O", "3b", 0, 0, 0.5], ["O", "6c", 0, 0, 0.1957], ["O", "6c", 0, 0, 0.3787], ["O", "18h", 0.1166, 0.8834, 0.7054], ["O", "18h", 0.1185, 0.8815, 0.1156]], "relaxed_in": "r²SCAN", "starting_structure": "a guess, made by putting other elements into another crystal's structure, with its cell estimated from like compounds, by learned potentials and a fit to DFT's volumes"}, "values": {"r²SCAN_gap_without_the_coupling_eV": 4.98, "r²SCAN_gap_with_the_coupling_eV": 4.98, "valence_top_at": "zone-boundary point k = (0, 0.5, 1)", "conduction_bottom_at": "Γ", "valence_spin_splitting_meV": 0, "valence_spin_splitting_coefficient_α_eV_Å": 0, "conduction_spin_splitting_meV": 0, "conduction_spin_splitting_coefficient_α_eV_Å": 0}, "ground_state": {"method": "r²SCAN", "program": "dft", "energy_above_hull_meV_per_atom": 0, "magnetic_order": "none"}, "notes_on_the_results": {"notes": ["Without the coupling, neither edge is a threefold level that lies clear of the other bands, so no split-off energy is given."]}, "run_times": {"this_property": ["r²SCAN+SOC single point with band energies (28 atoms, 25 k-points, with a search for the band edges over many further k-points): 16 min on 16 vCPUs (Intel Xeon)."]}}